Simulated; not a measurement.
{"formula": "Na2Ti2Si2O9", "space_group": "Pbcn", "property": "refractive index and optical absorption", "method": {"name": "r²SCAN by independent particles, moved to HSE06's gap, without excitons, local fields, phonons or spin–orbit coupling", "program": "dft", "known_error": "In our tests on 54 crystals with direct gaps over 1.2 eV, it missed the refractive index measured below the gap by 3% on average, while Abbe numbers were about a quarter too high, and absorption near the edge was often only half the measured."}, "notes": ["The onsets share the error of HSE06's gap. In our tests on 35 oxides of early transition metals to which it gave over 4 eV, HSE06's gap was always wider than the measured one, mostly an edge of absorption, by 1.0 eV on average.", "The remaining notes are on the crystal's structure and ground state.", "In a wide-gap oxide of Ti, V, Nb, Ta, Mo or W, the gap in r²SCAN is typically 0 to 15% below the measured edge of absorption, by our tests."], "structure": {"cell": {"a": 8.691, "b": 5.229, "c": 14.486}, "sites": [["Na", "8d", 0.062, 0.1416, 0.1538], ["Ti", "8d", 0.1515, 0.3686, 0.8304], ["Si", "8d", 0.1579, 0.298, 0.527], ["O", "4c", 0, 0.505, 0.25], ["O", "8d", 0.0079, 0.2562, 0.927], ["O", "8d", 0.1659, 0.2984, 0.4157], ["O", "8d", 0.1817, 0.0575, 0.7764], ["O", "8d", 0.2343, 0.437, 0.0676]], "relaxed_in": "r²SCAN", "starting_structure": "a measured one from the Crystallography Open Database"}, "values": {"refractive_index_at_long_wavelengths": 1.87, "electronic_permittivity": 3.5, "refractive_index_at_589_nm": 1.91, "refractive_index_at_589_nm_by_polarisation": {"along a": 1.92, "along b": 1.94, "along c": 1.87}, "birefringence_at_long_wavelengths": 0.066, "birefringence_at_589_nm": 0.073, "abbe_number": 30, "onset_of_direct_absorption_at_1_per_μm_eV": 5.16, "onset_above_band_gap_eV": 0.07, "onset_of_direct_absorption_at_10_per_μm_eV": 5.18, "direct_absorption_at_589_nm_per_μm": 0, "efficiency_of_an_ideal_solar_cell_0.5_μm_thick_by_direct_absorption_percent": 0.0}, "measured": ["Measured: refractive index 2.01 (ramsayite, at 589 nm, single listed index).", "Measured: refractive index 2.01 (ramsayite, at 589 nm, anisotropic crystal)."], "ground_state": {"method": "r²SCAN", "program": "dft", "energy_above_hull_meV_per_atom": 0, "magnetic_order": "none"}, "notes_on_the_results": {"notes": ["Every transition is moved up by 1.28 eV, which makes the least direct gap 5.16 eV, as in HSE06. The band gap in HSE06 is 5.09 eV, and without phonons nothing is absorbed between the two.", "The transition across r²SCAN's least direct gap, at Γ, is weak: its Kane energy 2|p|²/m is 0.56 eV, as a mean over polarisations (0.94 along a, 0.00 along b and 0.74 along c). Several states lie at each end, and the Kane energy is summed over those at one end. The first transition at that point whose mean Kane energy is 1 eV or more lies 0.19 eV higher. But absorption is strong just above that gap, so the transition across the least direct gap doesn't describe the edge.", "The polarisations' onsets lie close together: their spread, from where one reaches 1 per μm to where all do, is 0.04 eV.", "Up to 12 eV, the mean ε₂, smoothed by 0.1 eV, has peaks of 3.2 at 5.4 eV, 4.3 at 6.5 eV and 3.8 at 9.3 eV."]}, "run_times": {"this_property": ["HSE06 single point with band energies (60 atoms, 18 k-points, bands at 9 k-points): 82 s on 32 vCPUs (Intel Xeon).", "r²SCAN single point with independent-particle optics (60 atoms, 24 k-points, 401 bands, k·p interpolation between the k-points): 97 s on 16 vCPUs (AMD EPYC).", "r²SCAN single point with independent-particle optics (60 atoms, 24 k-points, 1 k-point for the optics, 134 empty bands): 32 s on 16 vCPUs (AMD EPYC).", "Together these used 78 vCPU-minutes."]}}